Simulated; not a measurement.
{"formula": "Ba2(BO3)Br", "space_group": "P-3m1", "property": "point defect", "of": {"defect": "F on O's site"}, "method": {"name": "r²SCAN supercell at one k-point, searched from several starting structures in PBEsol, relaxed in VASP, given its energies by single points in our DFT code, corrected for its size, and set against HSE06's band edges", "program": "VASP 6.6.1 for the supercells' structures, with our DFT code for their energies, our DFT code for the band edges and the permittivity, and pydefect 0.10.1 for the correction", "known_error": "Twenty donors' levels were 0.15 eV from measured ones on average, but the seven deeper than 0.1 eV were 0.4 off and the worst 1.4; formation energies were 0.5 eV off for Schottky and Frenkel pairs, nearly all in halides, and a like calculation of neutral oxygen vacancies was 0.8 eV off. All those tests but the oxygen vacancies' had VASP's energies for the supercells, and not our DFT code's. The cells weren't relaxed again in our DFT code, which would usually change the energies only slightly. A capture's relaxation and emission peak are more sensitive to that."}, "notes": ["Charges from +1 to −1 were calculated, in a supercell of 56 atoms whose images lie 11.1 Å apart. There, at one mean-value k-point, away from Γ, VASP relaxed ten defect structures with PBEsol, and then, with r²SCAN, the best at each charge that the defect held. A relaxation stops, often at its first step in the second functional, once it is predicted to gain under 4 meV more in the first or 8 meV in the second, and that gain is counted. One that runs out of steps may have up to 50 meV left. The size correction (after Kumagai and Oba) uses a static permittivity of 7.5 to 9.5 by axis.", "The remaining notes are on the crystal's structure and ground state.", "The gap in r²SCAN is typically 20 to 30% too narrow, by our tests."], "caution": "Some of these results are doubtful; see the notes after them.", "values": {"host_band_gap_eV": 4.89, "stable_charges": [1, 0], "further_charges_may_be_stable": true, "transition_levels": [{"charges": "+1/0", "above_valence_band_eV": 3.78, "below_conduction_band_eV": 1.1, "kind": "electron localised at the defect"}], "formation_energy_with_fermi_level_at_valence_band_top_eV": {"+1": -2.18, "0": 1.6, "-1": 6.97}, "formation_energy_with_fermi_level_in_mid_gap_eV": 0.27, "growth_for_these_energies": {"favours_the_defect": "most", "chemical_potentials_from_elements_at_0_K_eV": {"F": -5.22, "O": -4.42}, "in_equilibrium_with": ["solid BaB₆ from the Materials Project", "solid BaBrF from the Materials Project", "solid Ba₅(BO₃)₃F", "solid Ba₃B₆O₁₁F₂ from the Materials Project"]}, "unpaired_electrons": {"+1": 0, "0": 1}, "capture_of_a_carrier": {"charge_before": 0, "captures": "hole", "zero_phonon_line_eV": 3.78, "relaxation_energy_eV": 2.83, "mean_phonon_energy_meV": 73, "huang_rhys_factor": 38.9, "classical_barrier_to_nonradiative_capture_eV": 0.08, "emission_peak_if_radiative_eV": null, "emission_width_at_300_K_eV": null}}, "structure": {"cell": {"a": 5.527, "c": 11.089}, "sites": [["Ba", "2d", "1/3", "2/3", 0.0733], ["Ba", "2d", "1/3", "2/3", 0.7019], ["B", "2c", 0, 0, 0.1322], ["O", "6i", 0.1449, 0.8551, 0.8681], ["Br", "2d", "1/3", "2/3", 0.3874]], "relaxed_in": "r²SCAN", "starting_structure": "a calculated one from the Open Quantum Materials Database"}, "ground_state": {"method": "r²SCAN", "program": "our DFT code", "energy_above_hull_meV_per_atom": 0, "magnetic_order": "none"}, "notes_on_the_results": {"notes": ["Aligned by the mean electrostatic potential, HSE06's valence-band top lies 0.78 eV below r²SCAN's, and its conduction-band bottom 0.21 eV above r²SCAN's, whose gap is 3.89 eV with the supercell's settings. Unless it is said below, a deep level stays put while those edges move, so its depth changes by that edge's shift.", "The formation energies and levels are from single points in our DFT code with r²SCAN, at the same k-point, on the structures that VASP relaxed: the perfect cell's and the defect's at charges of +1, 0 and −1, and also as the trapped electron distorts it. The elements' energies are our DFT code's too, as the chemical potentials are. The structures, the spins, the orbitals that decide which states count and the relaxation that follows a capture are VASP's. So are r²SCAN's own gap and band edges above, and the energy by which the perfect crystal traps a carrier, which therefore compares only roughly with the energies here.", "At the level (+1/0) the electron is localised on and around one B (one with 1 F and 2 O neighbours). Its energy is taken from the orbital that it fills, in the distorted cell with that orbital empty, since r²SCAN would spread it out, and moves with the conduction-band bottom from r²SCAN to HSE06. It isn't known whether the defect can turn negative, since no starting structure put a second electron into the first one's distortion.", "At a charge of +1, it has 1 B at 1.50 Å, where O had 1 B at 1.39 Å. At a charge of 0 the defect has the localised electron. 40% of its orbital is on one B, with 42% in all on two O nearby. The B's 2 bonds to O, of 1.32 Å, lengthen by 0.02 Å, and its bond to F, of 1.50 Å, lengthens by 0.78 Å. The B moves 0.54 Å out of the plane of those three. A bond breaks between one B and one F, which part from 1.50 to 2.27 Å.", "At a charge of −1 it or the atoms near it can rearrange, but the best such structure that was found misses being stable by 0.48 eV where it comes nearest: it has 1 B at 2.28 Å and 4 Ba at 2.47 to 2.80 Å, where O had 1 B at 1.39 Å and 4 Ba at 2.58 to 2.90 Å, and lies 0.4 Å off the site, and one B atom has moved 0.8 Å away from the defect's site.", "At a charge of 0 the defect can capture a hole from the valence-band top, which frees 3.78 eV. The atoms then move, by 4.6 amu^½ Å in mass-weighted distance, and give 2.83 eV to phonons, so the emission peaks at 0.95 eV. Of that relaxation, 0.40 eV is the correction for the cell's size, mostly for the ions' polarisation beyond it. The motion and its forces are only those within the cell. By the forces that set off that motion, the phonons' mean energy is 73 meV, and so the Huang–Rhys factor is 39. That makes the band 1.07 eV wide at half its height in the cold, and 1.14 eV at 300 K. The two states' parabolas cross 0.08 eV up, which is the classical barrier to capture without light. Any error in HSE06's gap passes into these energies. Stiff modes rule the phonons' mean energy, so the Huang–Rhys factor is a lower bound. By these energies so much of what the capture frees goes to phonons that it would hardly give light, so its peak and width are only for information. The hole is taken from its band's edge, though by this method it first traps itself in this crystal, by 0.50 eV, which would lower the zero-phonon line by as much. In our tests in GaN, this method's emission peaks were 0.15 to 0.9 eV too low.", "Br₂, F₂ and O₂ are taken as no richer than at 1000 K and 1 bar, and all else is at 0 K. With the Fermi level less than 2.18 eV above the valence-band top its energy is below zero, so it would form until it had pushed the Fermi level back.", "Only the nearest neighbours are listed, so longer bonds may be left out. HSE06 often makes so wide a gap too narrow, by a few tenths of an eV or, in the widest, by over 2 eV, so levels may lie further from one edge or both than is given, and one just inside the true gap may be missed. The edges' error also passes into the formation energies of charged states, and of those with a shallow or localised carrier."]}, "run_times": {"this_property": ["Our DFT code, r²SCAN single point (14 atoms, 36 k-points): 6 s on 4 vCPUs (Intel Xeon).", "Our DFT code, HSE06 single point with band energies (14 atoms, 36 k-points, bands at 1 k-point): 27 s on 16 vCPUs (Intel Xeon).", "Our DFT code, r²SCAN single point with band energies (14 atoms, 81 k-points, bands at 4 k-points): 6 s on 4 vCPUs (Intel Xeon).", "Our DFT code, r²SCAN DFPT Γ-point phonons, permittivity and Born charges with their ground state (14 atoms, 36 k-points, further k-points of its own for the field's response): 22 s on 16 vCPUs (AMD EPYC).", "pydefect, finite-size charge corrections, 15 runs: 2 to 3 s each on 4 vCPUs, summing to 36 s.", "Our DFT code, r²SCAN single point, 5 runs (56 atoms, 1 k-point): from 18 s to 49 s (spin-polarised) on 4 vCPUs (Intel Xeon), summing to 2.9 min.", "Our DFT code, r²SCAN single point with band energies (14 atoms, 81 k-points, bands at 14 k-points): 14 s on 4 vCPUs (Intel Xeon).", "Its runs, timed or not, include those on the perfect crystal, and any on an element, but not those behind its hull of competing phases."]}}